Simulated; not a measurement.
{"formula": "Rb3Np(PO4)2", "space_group": "C2/m", "property": "refractive index and optical absorption", "method": {"name": "r²SCAN by independent particles, moved to HSE06's gap, without excitons, local fields, phonons or spin–orbit coupling", "program": "dft", "known_error": "We have no test on magnets, and in our tests on 54 other crystals with direct gaps over 1.2 eV, it missed the refractive index measured below the gap by 3% on average."}, "notes": ["In a magnet one shift for all transitions is crude, and those within an ion's own shell, which colour many such crystals, are missing. With Np, spin–orbit coupling could lower the edge by anything from almost nothing to about 1.2 eV, and no value from this spectrum is corrected for that. If p, d or f levels of Np form a band edge, spin–orbit coupling mixes them, which can brighten a weak or forbidden transition, though not one that parity forbids, and can shrink the spread between polarisations. r²SCAN misplaces the f levels of Np, so the transitions from or to them are unreliable.", "Spin–orbit coupling, which is left out, splits a partly filled f shell, and may change the gap and this spectrum markedly.", "The onsets share the error of HSE06's gap. We have no test on such magnets, and in our tests on four magnetic dioxides of actinides HSE06 missed the measured gap by 0.3 eV on average.", "Coordinates of k are in the reciprocal axes of the conventional cell.", "The remaining notes are on the crystal's structure and ground state.", "A partly filled 5f shell has several states in r²SCAN, and a calculation can end in one that is up to 0.1 eV per atom above the lowest, with another gap and another ranking of the magnetic orders. An order of the 5f electrons can distort a crystal far more here than it really does: in our tests it strained a cubic one by 3.5%.", "The ground state's moments on neptunium are the spins alone, without the orbital moments that spin–orbit coupling brings. The real moments on neptunium, and their order, may be quite different, or they may vanish.", "r²SCAN puts the filled 5f levels of neptunium too high and the empty ones too low, so the real gap may be much wider than r²SCAN's, as it was by 1.5 to 2 eV in our tests of three dioxides.", "r²SCAN can choose the wrong magnetic order, or give one to a crystal that really has none."], "caution": "Some of these results are doubtful; see the notes after them.", "values": {"refractive_index_at_long_wavelengths": 1.64, "electronic_permittivity": 2.69, "refractive_index_at_589_nm": 1.66, "refractive_index_at_589_nm_by_polarisation": {"at 7° from c": 1.64, "nearly perpendicular to the bc plane": 1.66, "along b": 1.67}, "birefringence_at_long_wavelengths": 0.026, "birefringence_at_589_nm": 0.035, "abbe_number": 46, "onset_of_direct_absorption_at_1_per_μm_eV": 3.4, "onset_above_band_gap_eV": 0.13, "onset_of_direct_absorption_at_10_per_μm_eV": 4.79, "direct_absorption_at_589_nm_per_μm": 0, "efficiency_of_an_ideal_solar_cell_0.5_μm_thick_by_direct_absorption_percent": 0.7}, "structure": {"cell": {"a": 9.962, "b": 5.789, "c": 8.259, "beta": 91.05}, "sites": [["Rb", "2a", 0, 0, 0], ["Rb", "4i", 0.3138, 0, 0.2352], ["Np", "2c", 0, 0, 0.5], ["P", "4i", 0.3448, 0, 0.7262], ["O", "4i", 0.2213, 0, 0.6089], ["O", "4i", 0.2991, 0, 0.9005], ["O", "8j", 0.0683, 0.282, 0.3078]], "relaxed_in": "r²SCAN", "starting_structure": "a calculated one from the Alexandria database"}, "ground_state": {"method": "r²SCAN", "program": "dft", "energy_above_hull_meV_per_atom": 0, "magnetic_order": "ferromagnetic", "kind_of_order_is_decided_in_this_method": false}, "notes_on_the_results": {"notes": ["Every transition is moved up by 1.54 eV, which makes the least direct gap 3.27 eV, as in HSE06. That is also its band gap, to within 0.02 eV.", "The transition across r²SCAN's least direct gap, at the zone-boundary point k = (1, 0, −0.5), is forbidden or nearly so: its Kane energy 2|p|²/m is under 0.01 eV. No transition at that point up to 3.0 eV higher has a mean Kane energy of 1 eV.", "Some polarisation reaches 1 per μm at 3.38 eV, but from 3.92 to 4.35 eV none does, and only at 4.78 eV do they all. The first polarisation lies nearly perpendicular to the bc plane and the last at 5° from c, 89° apart. In between, the strongest absorption falls back to 0.02 per μm, at 3.52 eV.", "Up to 10 eV, the mean ε₂, smoothed by 0.1 eV, has peaks of 0.82 at 5.1 eV and 0.39 at 7.3 eV.", "A weaker band lies below the main absorption, and the onset at 1 per μm may be either's.", "The remaining notes are on the crystal's structure and ground state.", "The crystal's relaxation began in space group P-3m1 with 14 atoms in the primitive cell, and didn't keep that symmetry.", "The magnetic order is undecided, since the lowest states are too close to rank with confidence."]}, "run_times": {"this_property": ["HSE06 single point with band energies, 2 runs (14 atoms, 36 k-points, bands at 3 k-points, spin-polarised): 4.3 to 6.7 min each on 16 vCPUs (Intel Xeon).", "PBEsol+U single point, 2 runs (14 atoms, 16 k-points, spin-polarised): 13 to 93 s each on 4 vCPUs (Intel Xeon).", "PBEsol+U search for the lowest filling of the orbitals (14 atoms, 16 k-points, spin-polarised, light settings): 2.2 min on 4 vCPUs (Intel Xeon).", "r²SCAN single point with independent-particle optics, 2 runs (14 atoms, 180 k-points, spin-polarised): 49 s (1 k-point for the optics, 34 empty bands) and 8.1 min (61 empty bands, k·p interpolation between the k-points) on 16 vCPUs (Intel Xeon).", "Together these used 5.6 vCPU-hours."]}}